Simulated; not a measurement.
{"formula": "Cs2PoF6", "space_group": "P-3m1", "property": "relaxed structure and formation energy", "method": {"name": "r²SCAN", "program": "our DFT code", "known_error": "On oxides and halides in our tests, it missed measured formation enthalpies by 0.07 eV per atom and volumes by 1% on average."}, "notes": ["A learned potential took the relaxation's first steps, and DFT finished it. No distortion of lower symmetry was looked for, except any that an order of spins or orbitals brings, so the crystal may be unstable against one.", "The values with spin–orbit coupling rest on a further run, with no atom moved. All the others leave it out. In our tests on six compounds, our DFT code and VASP differed by 0.01 eV per atom on average in the coupling's effect on the formation energy.", "The hull is built from a list of measured and predicted phases of these elements, in the same method. Most of those were relaxed by a learned potential and then loosely by DFT, which in a few left the potential's cell as it was.", "Without spin–orbit coupling, which lowers free atoms of Tl, Pb, Bi and Po, the cohesive energy is too high.", "The density takes Po's mass number as 209.", "The formation energy is relative to bcc Cs, simple cubic Po and F₂ molecules.", "Nearly all the compounds of Po from which the hull is built are copies of like elements' compounds, so a missing competing phase is likelier than usual.", "Polonium has no stable isotope, so this crystal is radioactive.", "Without spin–orbit coupling, the gap in r²SCAN of a compound of Pb, Bi or Po can be far wider than the real one, as it is in PbTe and Bi₂Te₃.", "With spin–orbit coupling a gap in r²SCAN is usually too narrow, so it needn't be nearer the real one than the gap without."], "caution": "Some of these results are doubtful; see the notes after them.", "values": {"formation_energy_eV_per_atom": -2.729, "energy_above_hull_meV_per_atom": 0, "cohesive_energy_eV_per_atom": 3.71, "band_gap_eV": 5.11, "gap_is_direct": false, "least_direct_gap_eV": 5.18, "density_g_per_cm3": 5.26, "volume_Å3_per_atom": 20.67, "magnetic_order": "none", "formation_energy_with_spin_orbit_eV_per_atom": -2.638, "band_gap_with_spin_orbit_eV": 4.0, "least_direct_gap_with_spin_orbit_eV": 4.07, "dimensions_of_bonding": 3, "is_polar": false, "nearest_neighbours_Å": {"Po–F": 2.15, "Cs–F": 3.07}, "neighbours": {"Cs": "12 F (3 at 3.07, 3 at 3.29 and 6 at 3.30 Å) [CsF₁₂ anticuboctahedron]", "Po": "6 F at 2.15 Å [PoF₆ octahedron, angles 86 to 94°]", "F": "1 Po at 2.15 Å and 4 Cs (1 at 3.07, 1 at 3.29 and 2 at 3.30 Å)"}, "lowest_mixture_of_other_formulas": [{"formula": "Cs3PoF7", "space_group": "Cm", "share_of_atoms": 0.611, "formation_energy_eV_per_atom": -2.766, "structure_is_by_analogy": true}, {"formula": "CsPoF5", "space_group": "Pnma", "share_of_atoms": 0.389, "formation_energy_eV_per_atom": -2.631, "structure_is_by_analogy": true}], "energy_above_that_mixture_meV_per_atom": -15}, "structure": {"cell": {"a": 6.562, "c": 4.989}, "sites": [["Cs", "2d", "1/3", "2/3", 0.2981], ["Po", "1a", 0, 0, 0], ["F", "6i", 0.1596, 0.8404, 0.7694]], "relaxed_in": "r²SCAN", "before_relaxation": {"source": "a guess, made by putting other elements into another crystal's structure, with its cell estimated from like compounds, by learned potentials and a fit to DFT's volumes", "space_group": "P-3m1", "cell": {"a": 6.6, "c": 4.972}, "sites": [["Cs", "2d", "1/3", "2/3", 0.2955], ["Po", "1a", 0, 0, 0], ["F", "6i", 0.1615, 0.8385, 0.7722]]}}, "notes_on_the_results": {"notes": ["Another structure of this formula, one built by analogy with a form of Rb₂ThF₆, in space group P-62m, lies 35 meV per atom above the crystal.", "Not all of this formula's structures in our list were calculated, and another may lie nearer to the crystal in energy than the one that is 35 meV per atom higher.", "The relaxed crystal is itself among the listed phases, one built by analogy with a form of Cs₂CeF₆.", "No moments survive from a start with parallel spins.", "The band gap is indirect, from K to A. The least direct gap lies at A."]}, "run_times": {"relaxation_and_ground_state": ["The learned potential PET-MAD, first guess at the structure, which DFT may not use (9 atoms): 15 s on 4 vCPUs (AMD EPYC).", "Our DFT code, r²SCAN single point, 3 runs (9 atoms): from 8 s (36 k-points) to 22 s (60 k-points, spin-polarised) on 4 vCPUs (Intel Xeon), summing to 43 s.", "Our DFT code, r²SCAN relaxation (9 atoms, 60 k-points, 8 steps): 40 s on 4 vCPUs (Intel Xeon).", "Our DFT code, r²SCAN single point with band energies, 2 runs (9 atoms, 60 k-points): 14 s (bands at 29 k-points) and 23 s (bands at 70 k-points) on 4 vCPUs (Intel Xeon).", "Our DFT code, r²SCAN+SOC single point with band energies (9 atoms, 36 k-points, bands at 11 k-points): 68 s on 4 vCPUs (Intel Xeon).", "Our DFT code, r²SCAN+SOC single point with band energies (9 atoms, 36 k-points, with a search for the band edges over many further k-points): 96 s on 16 vCPUs (Intel Xeon).", "Together these used 39 vCPU-minutes."]}}